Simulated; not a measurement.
{"formula": "ScMg8Pt6", "space_group": "R-3", "property": "orbital make-up of the electronic states", "method": {"name": "r²SCAN, with Löwdin's projections of the states", "program": "our DFT code", "known_error": "In our tests on 61 crystals, our DFT code and VASP agreed within 0.05 eV on a centre and 1 point on a share nine times in ten, but another choice of orbitals often changes a share by 10 to 60% of itself, and typically moves a centre by 0.1 eV, or by 0.3 for an early metal's d and 0.7 for a metal's p."}, "notes": ["Our DFT code projects the states on free atoms' orbitals, made orthogonal by Löwdin's method, and our own script averages over energy, so counts and shares are approximate.", "A shell's centre is the mean energy of the middle 80% of its filled states, over all its element's atoms, and its marks are the means around their 10% and 90% points. Its count includes its share of the bonds, so a formally empty shell has one too.", "Energies are from the Fermi level, and states are counted down to −12 eV, or −17 for Sc 3d. A shell may have gaps between its marks, so its centre is a mean and needn't be a level. Weight in a distant band can pull a mark far out, and the centre too.", "Densities of states are of both spins, and are converged to about 5%, except beside narrow peaks and in dips. Those at the Fermi level are averaged over about 0.1 eV, so beside a steep edge they take in its tail.", "The d shell of Sc is wide enough to take in part of the neighbours' states, so its weight in the filled states and at the Fermi level can be too high.", "These states are calculated without spin–orbit coupling, which would split Pt 5d."], "caution": "Some of these results are doubtful; see the notes after them.", "structure": {"cell": {"a": 7.707, "c": 16.286}, "sites": [["Sc", "3a", 0, 0, 0], ["Mg", "6c", 0, 0, 0.3336], ["Mg", "18f", 0.0017, 0.3302, 0.216], ["Pt", "18f", 0.0004, 0.6677, 0.6155]], "relaxed_in": "r²SCAN", "starting_structure": "a calculated one from the Alexandria database"}, "values": {"filled_shells": {"Sc 3d": {"electrons_per_atom": 1.9, "centre_eV": -2.89, "lower_mark_eV": -4.9, "upper_mark_eV": -0.3}, "Pt 5d": {"electrons_per_atom": 9.4, "centre_eV": -3.27, "lower_mark_eV": -4.6, "upper_mark_eV": -2.1}}, "states_at_the_fermi_level_per_eV_per_atom": 0.35, "mean_states_per_eV_per_atom_in_ranges_from_the_fermi_level": {"−1.5 to 0 eV": 0.28, "−0.3 to 0 eV": 0.4, "0 to 0.3 eV": 0.35, "0 to 1.5 eV": 0.37}, "shares_at_the_fermi_level_percent": {"Pt 5d": 17, "Sc 3d": 10, "the rest": 73}, "states_at_the_fermi_level_per_eV_per_atom_of_its_element": {"Sc 3d": 0.55, "Pt 5d": 0.15}}, "ground_state": {"method": "r²SCAN", "program": "our DFT code", "energy_above_hull_meV_per_atom": 61, "magnetic_order": "none"}, "notes_on_the_results": {"notes": ["Within 1.5 eV of the Fermi level the density of states, per eV and atom and averaged over about 0.1 eV, is highest (0.52) at +0.65 eV. It stays above half of that from −0.53 to +1.18 eV. Within 1.5 eV of the Fermi level it is lowest (0.22) at −0.70 eV.", "The rest of the states lies in shells that aren't named, such as most elements' outer s, or in no orbital, as between the atoms. At the Fermi level it is so large that the named shells are a poor description. Most metals' empty p shells aren't projected on, so their neighbours' counts and shares take in part of that weight."]}, "run_times": {"this_property": ["Our DFT code, r²SCAN single point with density of states (15 atoms, 6×6×6 k-mesh, 11×11×11 k-mesh for the density of states): 53 s on 16 vCPUs (Intel Xeon)."]}}